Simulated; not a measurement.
{"formula": "Ba2CaReO6", "space_group": "P-1", "property": "surface energy and work function", "of": {"face": "(1 1 1)", "terminations": ["Ca, with Ba at 1.20 Å beneath it as cut", "Ba, with 3 O at 0.11 Å beneath it as cut"]}, "method": {"name": "r²SCAN on a slab", "program": "dft", "known_error": "In our r²SCAN tests on four faces of Fe and Ni, work functions were 0.25 to 1.0 eV too low, and Fe's mean surface energy matched measurement; other magnets' are untested."}, "notes": ["The slab was started in the crystal's magnetic order, and no other was tried at the face.", "The surface stress is rough: in our test on one face of a metal, it went from 0.8 to 1.9 N/m with the mesh and the thickness.", "The moments are sizes, for each element's outermost atoms, however deep those lie. Each is within a sphere whose radius is about 0.4 of its atom's shortest bond, so a change in that bond at the face changes the value by that alone.", "The cut breaks 19.6 Ba–O (2.95 to 2.98 Å) and 9.8 Ca–O (2.28 Å) bonds per nm², for the two new faces together.", "The slab's two sides differ, so its energy and stress are their means, and any pair of numbers is in the order of the terminations.", "The slab is bare and stoichiometric. A learned potential (PET-OMat) chose its cut and starting positions, from which r²SCAN relaxed it, with its middle held. A reconstruction may have been missed, and no other thickness was tried.", "The values leave out spin–orbit coupling.", "The remaining notes are on the crystal's structure and ground state.", "The crystal's structure is within 0.1 Å of space group R-3.", "The ground state's two gaps alone don't show whether spin–orbit coupling has inverted the bands.", "The magnetic orders were compared without spin–orbit coupling, which is strong on Re, and can change which is lowest.", "r²SCAN can choose the wrong magnetic order, or give one to a crystal that really has none."], "caution": "Some of these results are doubtful; see the notes after them.", "structure": {"cell": {"a": 5.902, "b": 5.903, "c": 5.905, "alpha": 60.42, "beta": 60.38, "gamma": 60.36}, "sites": [["Ba", "2i", 0.2501, 0.2501, 0.2503], ["Ca", "1a", 0, 0, 0], ["Re", "1h", 0.5, 0.5, 0.5], ["O", "2i", 0.2517, 0.2912, 0.7331], ["O", "2i", 0.2704, 0.7508, 0.7061], ["O", "2i", 0.2903, 0.7276, 0.2528]], "relaxed_in": "r²SCAN", "starting_structure": "a measured one from the Crystallography Open Database", "slab": {"atoms": 60, "thickness_A": 14.4, "surface_cell": {"a": 5.94, "b": 10.29, "gamma": 90.0}}}, "values": {"mean_surface_energy_J_per_m2": 1.1, "work_function_eV": [2.47, 2.56], "mean_tensile_surface_stress_averaged_over_directions_N_per_m": 1.3, "outer_atoms_move_out_from_slab_middle_A": [{"Ca": -0.08}, {"Ba": -0.16}], "moment_within_spheres_of_topmost_atoms_μB": [{"Re": 0.7}, {"Re": 0.0}], "their_moment_within_spheres_in_the_crystal_μB": [{"Re": 0.38}, {"Re": 0.38}]}, "ground_state": {"method": "r²SCAN", "program": "dft", "energy_above_hull_meV_per_atom": 0, "magnetic_order": "antiferromagnetic", "kind_of_order_is_decided_in_this_method": false}, "notes_on_the_results": {"notes": ["Those differ slightly, which adds to the error of any difference between the runs, and can by itself fail a check.", "Another cut of this face gives 1.09 J/m².", "The remaining notes are on the crystal's structure and ground state.", "The crystal's relaxation began in space group I4/m with 10 atoms in the primitive cell, and didn't keep that symmetry.", "Without a U, the gap in r²SCAN of a compound with moments on an open d shell can be several times too narrow."]}, "run_times": {"this_property": ["The learned potential PET-OMat, first guess at the structure, which DFT may not use (20 atoms): 9 s on 4 vCPUs (AMD EPYC).", "The learned potential PET-OMat, screening and relaxations of candidate slabs, 4 runs: from 95 s (at most 96 atoms, 1 face) to 4.7 min (at most 200 atoms, 4 faces) on 16 vCPUs, summing to 12 min.", "r²SCAN relaxation in a fixed cell, 5 runs (spin-polarised, cell with vacuum): from 6.0 min (60 atoms, 28 k-points, 8 steps) to 12 min (80 atoms, 21 k-points, 8 steps) on 16 vCPUs, summing to 41 min.", "r²SCAN single point, 8 runs (spin-polarised): from 2.5 min (20 atoms, 700 k-points) to 34 min (80 atoms, 60 k-points, cell with vacuum) on 16 vCPUs, summing to 79 min.", "r²SCAN single point (60 atoms, 60 k-points, spin-polarised, cell with vacuum): 25 min on 16 vCPUs (Intel Xeon).", "Together these used 42 vCPU-hours.", "These runs were for 5 cuts of its faces together."]}}